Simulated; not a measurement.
{"formula": "LaCu3S3", "space_group": "R-3", "property": "spin–orbit splittings at the band edges", "method": {"name": "r²SCAN with spin–orbit coupling", "program": "dft", "known_error": "In our tests on 11 semiconductors with no atom heavier than tellurium, r²SCAN's split-off energies were typically 5% under the measured ones (in Carrier and Wei, arXiv:cond-mat/0403409), while its gaps are usually too narrow, and its spin splittings have had only one test against measurement (Sakano et al., arXiv:1205.3005)."}, "notes": ["The bands, and so the gap, were made self-consistent with spin–orbit coupling, with no atom moved.", "The crystal has an inversion, which with time reversal keeps every level twofold, so no band's spins are split.", "Coordinates of k are in the reciprocal axes of the conventional cell.", "The remaining notes are on the crystal's structure and ground state.", "r²SCAN puts Cu's and Ag's filled d levels too high, so such a compound's gap is typically 0.6 to 1.1 eV too narrow, and can close."], "values": {"r²SCAN_gap_without_the_coupling_eV": 1.41, "r²SCAN_gap_with_the_coupling_eV": 1.39, "valence_top_at": "Γ", "conduction_bottom_at": "zone-boundary point k = (0.5, 0, 0.5)", "valence_spin_splitting_meV": 0, "valence_spin_splitting_coefficient_α_eV_Å": 0, "conduction_spin_splitting_meV": 0, "conduction_spin_splitting_coefficient_α_eV_Å": 0}, "structure": {"cell": {"a": 6.753, "c": 20.017}, "sites": [["La", "6c", 0, 0, 0.1665], ["Cu", "18f", -0.0002, 0.3397, 0.6244], ["S", "18f", 0.0004, 0.3307, 0.4106]], "relaxed_in": "r²SCAN", "starting_structure": "a calculated one, made by putting other elements into a structure from the Materials Project or the Crystallography Open Database and relaxing it with the learned potential PET-OMat"}, "ground_state": {"method": "r²SCAN", "program": "dft", "energy_above_hull_meV_per_atom": 38, "magnetic_order": "none"}, "notes_on_the_results": {"notes": ["Without the coupling, the valence edge at Γ has three levels within 230 meV. With it, the second pair of levels there lies 22 meV lower than the first, and the third 244 meV lower. The closest fit to one threefold level has a split-off energy of 34 meV. That doesn't count as a value, since unrelated levels can fit so small an energy by chance.", "Without the coupling, the conduction edge isn't a threefold level that lies clear of the other bands, so it gets no split-off energy."]}, "run_times": {"this_property": ["r²SCAN+SOC single point with band energies (14 atoms, 50 k-points, with a search for the band edges over many further k-points): 14 s on 16 vCPUs (AMD EPYC)."]}}